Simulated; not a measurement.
{"subject": "Segregation of Al in place of Si to the Σ11 (113)[1-10] symmetric tilt boundary of CoSi2 (fluorite)", "series": ["Guests in place of Si at the Σ11 (113)[1-10] symmetric tilt boundary of CoSi2 (fluorite), in which the guest changes", "Al in place of Si at the grain boundaries of CoSi2 (fluorite), in which the boundary changes"], "method": "Plane-wave PAW r²SCAN, at a cutoff of 510 eV, with no spin–orbit coupling, zero-point energy or entropy. The periodic cell has 180 sites and one guest for every 0.94 nm² of the boundary, 8.4 Å from its images. Its size is fixed, and its second boundary, whose atoms are held, is 12.1 Å away. The learned potential PET-MAD proposed forms at the boundary from 94 starts. r²SCAN relaxed 13 of those forms, mostly the likeliest to be lowest. The perfect crystal, in a cell of 96 sites, was searched likewise. Throughout, the perfect crystal included, the guest replaces one Si atom. It may prefer another sort of site, which isn't compared here. A guest beside a vacancy wasn't tried, and a large one may lie lower there. Relaxations ran to 0.015 eV/Å, looser than the program's default, on 4 k-points with a Gaussian smearing of 0.25 eV. Each energy is a single point on 25 k-points, at a smearing of 0.15 eV, with a search for lower electronic states, extrapolated to no smearing. In those the program solves a few k-points and interpolates to the rest, which isn't its default, and the search's trials take a coarser mesh. The other cells' meshes are about as dense. The other methods are such single points on r²SCAN's lowest structures, scaled to their own volume of CoSi2: PBEsol (390 eV, lengths × 0.9993) and RPBE (390 eV, lengths × 1.0144). Neighbours are an element's atoms up to 1.25 times as far as its nearest. A Bader charge is left out where the program warned that the basins are ill-defined. A segregation energy is a form's energy less that of the guest's lowest form in the perfect crystal, so a negative one means that the boundary binds it. Whether the guest would dissolve or precipitate isn't tested.", "known_errors": "In our tests on 6 cases in conducting compounds, twice the area moved the lowest segregation energy by 0.03 eV on average (3% of the mean size, and at most 0.05 eV), and the change in the work of separation by 0.02 eV on average (2% of the mean size, and at most 0.03 eV). Harder searches on other potentials found a form over 0.05 eV lower, in the bulk or at the boundary, in 1 of 20 random cases, and on the faces in 1 of 20. The wider cells were of NiAl, RuAl and TiN, the searches were in those, ZrN and TaN, and neither had a silicide or an antisite. ", "lab_check": "Too few measurements could be compared to pass or fail our segregation energies in conducting compounds. Against the only one, a loosely measured free energy in NiAl, r²SCAN bound the guest too strongly, by 438% of the measured size.", "clean_boundary": {"method": "r²SCAN", "crystal": "fluorite", "sigma": 11, "disorientation_deg": 50.48, "energy_J_m2": 1.024, "excess_volume_A": 0.06, "work_of_separation_J_m2": 3.26, "roomiest_hole_radius_A": 2.29, "roomiest_hole_radius_in_the_bulk_A": 2.3, "repeat_in_coincidence_cells": 2, "found_by": "A search of 2,272 trials on interatomic potentials, ranked by the learned PET-MAD, varied the grains' slide, the boundary's number of atoms and its repeat, at the crystal's composition. r²SCAN relaxed the lowest candidates, and this is the lowest of those that ended soundly, or the simplest that ties with it."}, "in_the_perfect_crystal": [{"form": "in place of Si", "r²SCAN": {"site_without_the_guest": {"neighbours": "4 Co at a mean 2.30 Å and 6 Si at a mean 2.66 Å", "Voronoi_volume_A3": 13.5}, "guest_to_neighbours_A": {"Co": [2.37, 2.37, 2.37, 2.37], "Si": [2.65, 2.66, 2.66, 2.66, 2.66, 2.66]}, "guest_Voronoi_volume_A3": 13.9, "largest_move_of_the_host_A": 0.07, "guest_Bader_charge_e": 2.2}}], "at_the_boundary": [{"form": "in place of Si, 1.5 Å from the plane", "such_places_per_nm2": 2.13, "r²SCAN": {"site_without_the_guest": {"neighbours": "4 Co at a mean 2.42 Å and 6 Si at a mean 2.67 Å", "Voronoi_volume_A3": 14.2}, "guest_to_neighbours_A": {"Co": [2.41, 2.5, 2.53, 2.55], "Si": [2.54, 2.55, 2.58, 2.63, 2.78, 2.96]}, "guest_Voronoi_volume_A3": 14.7, "largest_move_of_the_host_A": 0.09, "segregation_energy_eV": -0.64}}, {"form": "in place of Si, 1.4 Å from the plane", "such_places_per_nm2": 2.13, "r²SCAN": {"site_without_the_guest": {"neighbours": "4 Co at a mean 2.41 Å and 6 Si at a mean 2.69 Å", "Voronoi_volume_A3": 14.2}, "guest_to_neighbours_A": {"Co": [2.4, 2.51, 2.52, 2.53], "Si": [2.56, 2.59, 2.61, 2.64, 2.79, 2.97]}, "guest_Voronoi_volume_A3": 14.9, "largest_move_of_the_host_A": 0.11, "segregation_energy_eV": -0.59}}, {"form": "in place of Si, on the plane (the roomiest site)", "such_places_per_nm2": 2.13, "r²SCAN": {"site_without_the_guest": {"neighbours": "4 Co at a mean 2.33 Å and 6 Si at a mean 2.74 Å", "Voronoi_volume_A3": 14.8}, "guest_to_neighbours_A": {"Co": [2.37, 2.4, 2.47, 2.49], "Si": [2.58, 2.71, 2.74, 2.75, 2.77, 2.78]}, "guest_Voronoi_volume_A3": 15.5, "largest_move_of_the_host_A": 0.1, "segregation_energy_eV": -0.53}}, {"form": "in place of Si, on the plane", "such_places_per_nm2": 2.13, "r²SCAN": {"site_without_the_guest": {"neighbours": "4 Co at a mean 2.33 Å and 6 Si at a mean 2.73 Å", "Voronoi_volume_A3": 14.7}, "guest_to_neighbours_A": {"Co": [2.37, 2.39, 2.47, 2.47], "Si": [2.57, 2.7, 2.72, 2.76, 2.77, 2.77]}, "guest_Voronoi_volume_A3": 15.3, "largest_move_of_the_host_A": 0.1, "segregation_energy_eV": -0.53}}, {"form": "in place of Si, 2.4 Å from the plane", "such_places_per_nm2": 2.13, "r²SCAN": {"site_without_the_guest": {"neighbours": "5 Co at a mean 2.36 Å and 6 Si at a mean 2.70 Å", "Voronoi_volume_A3": 13.1}, "guest_to_neighbours_A": {"Co": [2.31, 2.36, 2.42, 2.45, 2.61], "Si": [2.56, 2.65, 2.69, 2.72, 2.77, 2.82]}, "guest_Voronoi_volume_A3": 13.6, "largest_move_of_the_host_A": 0.08, "guest_Bader_charge_e": 2.19, "segregation_energy_eV": -0.53}}, {"form": "in place of Si, 2.4 Å from the plane", "such_places_per_nm2": 2.13, "r²SCAN": {"site_without_the_guest": {"neighbours": "5 Co at a mean 2.35 Å and 6 Si at a mean 2.70 Å", "Voronoi_volume_A3": 13.0}, "guest_to_neighbours_A": {"Co": [2.3, 2.37, 2.39, 2.43, 2.6], "Si": [2.53, 2.66, 2.67, 2.68, 2.78, 2.83]}, "guest_Voronoi_volume_A3": 13.5, "largest_move_of_the_host_A": 0.08, "guest_Bader_charge_e": 2.2, "segregation_energy_eV": -0.49}}, {"form": "in place of Si, 1.1 Å from the plane (the tightest site)", "such_places_per_nm2": 2.13, "r²SCAN": {"site_without_the_guest": {"neighbours": "4 Co at a mean 2.34 Å and 6 Si at a mean 2.54 Å", "Voronoi_volume_A3": 12.1}, "guest_to_neighbours_A": {"Co": [2.27, 2.29, 2.48, 2.5], "Si": [2.36, 2.48, 2.51, 2.6, 2.7, 2.73]}, "guest_Voronoi_volume_A3": 12.6, "largest_move_of_the_host_A": 0.1, "guest_Bader_charge_e": 2.19, "segregation_energy_eV": -0.09}}], "lowest_form": {"segregation_energy_eV": {"r²SCAN": -0.64, "PBEsol": -0.58, "RPBE": -0.55}, "agreement": "The methods agree on the sign. In r²SCAN, PBEsol and RPBE the boundary binds the guest. They span 0.09 eV, or 14% of the largest."}, "cohesion": {"method": "The cell is parted at the weakest cut that was found for the clean boundary (others may be as weak) by 13 Å of vacuum, with a dipole correction, and relaxed. The change in the work of separation is the guest's energy on the faces less that in its lowest form at the boundary (Rice and Wang's measure), so a positive one strengthens it and a negative one embrittles it. This is ideal brittle parting, with no plasticity, and it matters only as far as the guest gathers there. r²SCAN relaxed 9 of the potential's forms on the faces.", "lab_check": "Too few measurements could be compared to pass or fail our changes to cohesion in conducting compounds. r²SCAN had the right sign for 0 of 2 guests that mechanical tests find to strengthen NiAl's boundaries, or for 2 of 2 with the guest left where the cut finds it. No other compound was checked.", "doubts": ["Some of these results are doubtful; see the notes after them."], "with_the_guest_in_its_lowest_form_on_or_just_under_either_face": {"form": "0.6 Å beneath the outermost plane of a face that ends in Co and Si, though open to the vacuum, with one Si site left empty 2.1 Å away", "r²SCAN": {"site_without_the_guest": {"neighbours": "2 Co at a mean 2.34 Å and 3 Si at a mean 2.51 Å"}, "guest_off_that_site_A": 2.07, "guest_to_neighbours_A": {"Co": [2.46, 2.59, 2.63, 3.08], "Si": [2.54, 2.62, 2.63, 2.67, 2.72]}, "largest_move_of_the_host_A": 0.59, "guest_Bader_charge_e": 1.63, "change_in_work_function_eV": -0.3, "segregation_energy_eV": -0.6}, "change_in_work_of_separation_eV_per_guest": {"r²SCAN": 0.04, "PBEsol": -0.09, "RPBE": 0.12}, "at_this_coverage": {"r²SCAN": {"J_m2": 0.01, "percent_of_the_clean_work": 0.2}}, "agreement": "The methods disagree on the sign. In PBEsol it lowers the work of separation of the boundary. In RPBE it raises the work of separation of the boundary. In r²SCAN the value is within 0.05 eV of zero. They span 0.21 eV, or 175% of the largest."}, "with_the_guest_left_where_that_cut_finds_it": {"form": "in place of Si, 1.4 Å beneath the outermost plane of a face that ends in Co and Si, though open to the vacuum", "r²SCAN": {"site_without_the_guest": {"neighbours": "3 Co at a mean 2.31 Å and 5 Si at a mean 2.63 Å"}, "guest_to_neighbours_A": {"Co": [2.38, 2.43, 2.43], "Si": [2.58, 2.63, 2.65, 2.66, 2.81]}, "largest_move_of_the_host_A": 0.16, "guest_Bader_charge_e": 1.96, "change_in_work_function_eV": -0.04, "segregation_energy_eV": -0.25}, "change_in_work_of_separation_eV_per_guest": {"r²SCAN": 0.39, "PBEsol": 0.35, "RPBE": 0.4}, "at_this_coverage": {"r²SCAN": {"J_m2": 0.07, "percent_of_the_clean_work": 2.0}}, "agreement": "The methods agree on the sign. In r²SCAN, PBEsol and RPBE it raises the work of this parting, which isn't the easiest. They span 0.05 eV, or 13% of the largest."}, "notes_on_the_results": {"doubts": ["In r²SCAN, on the faces, the cell without the guest is magnetic, which may be an artefact.", "So its faces are metastable, and the value of a guest that disturbs them is unsure by up to about 0.6 eV."]}}, "structure": {"about": "The lowest form at the boundary, relaxed in r²SCAN, in Å, from the guest outwards. The boundary is normal to z.", "cell": [[9.397, 6.233, 0.0], [-5.638, 6.233, 0.0], [0.0, 0.0, 24.167]], "atoms": "Al 0.00 0.00 0.00; Co -0.02 -0.99 -2.20; Co 2.00 -0.50 1.41; Co -0.04 2.45 -0.65; Si -1.90 1.67 0.29; Si 1.79 -1.52 -0.99; Co -2.03 -0.55 1.43; Si -1.82 -1.54 -0.96; Si 1.86 1.84 0.30; Si -0.01 -0.11 2.78; Si -0.03 1.28 -2.67; Si 1.88 1.62 2.53; Si -1.92 1.56 2.56; Si -0.15 3.32 1.46; Si 3.70 0.16 -0.17; Si -0.03 -3.25 -1.93; Si 2.00 -2.89 1.46; Si -3.80 0.15 -0.17; Si -2.04 -2.91 1.45; Si 1.86 -0.40 -3.41; Si -1.91 -0.41 -3.41; Si 1.85 3.01 -1.92; Si -1.89 2.96 -1.99; Co -0.03 2.23 3.45; Co 3.75 -2.11 0.10; Co -3.79 -2.13 0.10; Co -1.93 -3.86 -0.65; Co 3.74 -0.95 -2.16; Si -0.01 -4.42 0.29; Co -3.78 -0.96 -2.15; Si 1.87 -1.64 3.71; Si -1.91 -1.68 3.71; Co -3.75 2.43 -0.67; Co 3.76 2.44 -0.67; Co 1.85 1.86 -3.89; Si -0.02 -2.09 -4.24; Co -1.90 1.84 -3.93; Si 3.75 -0.03 2.94; Si 3.74 1.29 -2.71; Si -3.81 -0.03 2.93; Si -3.77 1.28 -2.71; Si 0.06 4.72 -0.96; Co -0.03 -1.09 4.87; Si -0.01 -4.60 2.52; Si 3.85 3.35 1.46; Si -3.77 -3.28 -1.99; Si -0.02 1.15 5.48; Co -1.91 -3.99 3.45; Co 3.75 2.31 3.49; Co -3.77 2.31 3.48; Si -0.02 2.42 -5.11; Co 5.56 -0.53 1.41; Co -5.60 -0.49 1.36; Si -0.04 -3.37 4.70; Si 1.85 2.85 4.70; Si -1.89 2.85 4.72; Si 5.61 1.65 0.29; Si -0.02 4.54 3.71; Co -0.02 -4.38 -3.90; Co 1.86 -1.50 -5.41; Co -1.90 -1.51 -5.42; Si -1.91 -4.94 -2.71; Si -5.74 -1.51 -0.98; Co 1.86 5.30 -2.16; Si 3.74 -2.08 -4.23; Si -3.78 -2.08 -4.23; Si 1.85 4.16 -4.22; Si 1.85 0.75 -5.91; Si -1.89 0.74 -5.94; Co 3.75 -1.10 4.92; Co -3.78 -1.10 4.92; Si 5.60 1.57 2.56; Si 1.85 -0.54 6.14; Si -1.89 -0.55 6.17; Si -1.89 -6.21 -0.05; Si 5.61 -0.40 -3.41; Si -5.65 -0.40 -3.41; Si -1.89 -3.82 -5.12; Si -0.02 -0.94 -6.61; Si 3.74 1.15 5.48; Si -3.78 1.16 5.48; Si 3.73 2.42 -5.11; Si -3.78 2.42 -5.11; Si -3.76 -3.37 4.72; Si -5.66 -1.65 3.71; Si 1.87 6.14 2.81; Co 5.62 1.84 -3.94; Co 1.86 1.71 6.68; Co -1.90 1.71 6.69; Co -0.02 4.72 -5.41; Si -0.03 -2.21 6.97; Co 1.85 5.14 4.88; Co -0.02 1.30 -7.21; Si 3.74 -0.95 -6.61; Si -3.78 -0.95 -6.62; Si -1.90 -5.09 5.48; Co -5.66 -1.50 -5.40; Si 1.85 -2.65 -7.37; Co -0.02 -4.51 6.68; Si -1.89 -2.65 -7.39; Si -0.02 2.28 7.87; Co 3.73 1.31 -7.18; Si -0.01 3.58 -7.38; Si 5.62 0.74 -5.94; Co -3.78 1.31 -7.18; Si -5.66 0.75 -5.92; Si 3.74 -2.22 6.98; Si -3.78 -2.22 6.98; Si 1.85 4.02 6.97; Si 5.63 -0.55 6.18; Si -5.67 -0.53 6.15; Co 1.86 -1.64 8.15; Co -1.90 -1.65 8.19; Si 1.86 5.29 -6.61; Si -1.90 1.86 -8.37; Si 1.86 1.89 -8.38; Co -0.01 -2.03 -8.63; Si 1.87 0.61 8.67; Co 5.62 1.71 6.69; Si -1.91 0.60 8.68; Co -1.90 -4.93 -7.21; Si 3.74 2.29 7.86; Si 3.73 3.59 -7.37; Si -1.90 -3.95 7.87; Si -3.78 2.29 7.86; Si -0.03 0.30 -9.28; Co -0.02 4.58 8.19; Si -0.02 -4.34 -8.38; Si -0.01 -1.08 9.38; Co 3.73 -2.09 -8.61; Co -3.79 -2.09 -8.61; Co 1.87 4.20 -8.63; Si 1.87 -1.35 -9.53; Si -1.91 -1.42 -9.56; Si 3.75 0.25 -9.17; Si -3.77 0.25 -9.17; Co -0.02 1.15 9.93; Co -5.66 -1.64 8.15; Si 3.73 -1.08 9.38; Si -3.78 -1.08 9.38; Si 5.62 1.86 -8.37; Si 5.61 0.60 8.68; Si -5.65 0.61 8.67; Si 1.85 -2.75 10.10; Co 3.74 1.16 9.93; Co -3.78 1.17 9.93; Si -0.04 4.81 -9.56; Si -1.89 -2.79 10.16; Si -0.01 3.44 10.17; Si 1.87 5.15 9.38; Co 1.92 0.75 -10.69; Co -1.97 0.69 -10.73; Si 0.11 -3.11 -10.63; Si -5.65 -1.35 -9.53; Si -1.91 -5.93 -9.28; Si -2.03 3.09 -10.62; Si 1.99 3.12 -10.63; Co -1.90 -5.08 9.93; Si 3.73 3.48 10.10; Si -1.83 1.72 11.11; Si 1.78 1.74 11.12; Co 0.00 -2.18 11.43; Si -3.91 -3.14 -10.62; Si -0.10 -4.49 11.12; Si 1.86 -1.45 -11.79; Si -0.03 0.19 12.03; Si -1.91 -1.61 -11.79; Co -5.60 0.75 -10.69; Co 5.55 0.69 -10.73; Co 3.71 -2.23 11.42; Co -3.81 -2.23 11.42; Co 1.88 4.05 11.44; Si -3.76 0.05 11.91; Si 3.76 0.05 11.91; Si 5.69 1.72 11.10; Si -0.03 4.62 -11.79; Co 3.74 2.32 -11.98; Co -3.78 2.32 -11.98; Si -5.66 -1.45 -11.79; Si -1.91 -6.05 12.03"}, "run_times": ["relaxations with the learned potential PET-MAD, which propose the guest's sites, 3 runs (96 to 180 atoms): 41 to 440 s each on 16 vCPUs (AMD EPYC, Intel Xeon).", "r²SCAN relaxation, 17 runs (96 to 180 atoms): 70 to 335 s each on 8 vCPUs (AMD EPYC).", "r²SCAN single point, with a search for lower electronic states, in the DFT code, 2 runs (96 atoms): 477 to 539 s each on 8 vCPUs (AMD EPYC).", "PBEsol stresses of the perfect crystal, for its lattice, in the DFT code (3 atoms): 6 s on 16 vCPUs (AMD EPYC).", "PBEsol single point, with a search for lower electronic states, in the DFT code, 2 runs (96 atoms): 174 to 176 s each on 8 vCPUs (AMD EPYC).", "RPBE stresses of the perfect crystal, for its lattice, in the DFT code (3 atoms): 6 s on 16 vCPUs (AMD EPYC).", "RPBE single point, with a search for lower electronic states, in the DFT code, 2 runs (96 atoms): 163 to 285 s each on 8 vCPUs (AMD EPYC).", "r²SCAN single point, with a search for lower electronic states, in the DFT code, 10 runs (180 atoms): 52 to 111 s each on one H200.", "PBEsol single point, with a search for lower electronic states, in the DFT code, 4 runs (180 atoms): 21 to 40 s each on one H200.", "RPBE single point, with a search for lower electronic states, in the DFT code, 3 runs (180 atoms): 23 to 39 s each on one H200.", "r²SCAN relaxation, 13 runs (180 atoms): 19 to 64 s each on one H100.", "r²SCAN relaxation, 3 runs (180 atoms): 16 to 29 s each on one H200.", "r²SCAN single point, with a search for lower electronic states, in the DFT code, 5 runs (180 atoms): 97 to 113 s each on one H100.", "PBEsol single point, with a search for lower electronic states, in the DFT code (180 atoms): 35 s on one H100.", "RPBE single point, with a search for lower electronic states, in the DFT code, 2 runs (180 atoms): 40 to 41 s each on one H100."]}